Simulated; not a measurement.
{"formula": "Ba2Au2Al6Ge3", "space_group": "I4mm", "property": "plasma frequency and Fermi velocity", "method": {"name": "r²SCAN", "program": "The DFT code and BoltzTraP2 26.3.1", "known_error": "In our tests on 28 metals, its plasma frequencies missed the measured ones by 13% in the median and were mostly too high, most of all in the magnets Fe and FeSn, at 1.7 and 2.6 times the measured."}, "notes": ["BoltzTraP2 interpolated the bands from 456 irreducible k-points. The sums over the Fermi surface are at 300 K, without spin–orbit coupling. The plasma frequency is Drude's, unscreened. All electrons are taken to have one mean free path λ, which isn't calculated. Correlations that make electrons heavier are left out."], "values": {"plasma_frequency_eV": 3.05, "rms_fermi_velocity_1e5_m_per_s": 5.94, "resistivity_times_mean_free_path_1e-16_ohm_m2": 34.0, "lowest_plasma_frequency_eV": 0.9, "highest_plasma_frequency_eV": 3.68, "resistivity_times_mean_free_path_along_best_axis_1e-16_ohm_m2": 23.8, "resistivity_times_mean_free_path_along_worst_axis_1e-16_ohm_m2": 240}, "structure": {"cell": {"a": 4.325, "c": 30.632}, "sites": [["Ba", "2a", 0, 0, 0], ["Ba", "2a", 0, 0, 0.2949], ["Au", "2a", 0, 0, 0.1438], ["Au", "2a", 0, 0, 0.5497], ["Al", "4b", 0, 0.5, 0.0958], ["Al", "4b", 0, 0.5, 0.1903], ["Al", "4b", 0, 0.5, 0.4067], ["Ge", "2a", 0, 0, 0.456], ["Ge", "2a", 0, 0, 0.7398], ["Ge", "2a", 0, 0, 0.8603]], "relaxed_in": "r²SCAN", "starting_structure": "a calculated one, made by putting other elements into a structure from the Materials Project or the Crystallography Open Database and relaxing it with the learned potential PET-OMat"}, "ground_state": {"method": "r²SCAN", "program": "dft", "energy_above_hull_meV_per_atom": 15, "magnetic_order": "none"}, "notes_on_the_results": {"notes": ["The plasma frequency is 3.68 eV in the ab plane and 0.90 along c, with a root mean square of 3.05. On their own k-mesh, these sums have 0.22 states per eV and atom at the Fermi level.", "The resistivity times λ is 23.8 × 10⁻¹⁶ Ω m² in the ab plane and 240 along c, with a harmonic mean of 34.0."]}, "run_times": {"this_property": ["r²SCAN single point with band energies, 7 runs (13 atoms, 243 k-points): from 12 s (bands at 35 k-points) to 31 s (bands at 320 k-points) on 16 vCPUs (AMD EPYC), summing to 2.7 min.", "BoltzTraP2, band interpolation and Boltzmann transport, 4 runs (13 atoms, 5 bands): from 4 s (35 irreducible k-points) to 4 s (456 irreducible k-points) on 4 vCPUs (AMD EPYC), summing to 16 s.", "Together these used 44 vCPU-minutes."]}}